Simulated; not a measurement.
{"step": "Al(CH3)2Cl* → Al(CH3)2* + Cl*", "covered_by": "CH3*, 6 in the cell, or 6.6 a nm²", "face": "CoAl(110)", "about": "Part of a network of reactions for the thermal atomic layer deposition of CoAl on itself. The slab was cut from the crystal at rev-vdW-DF2's lattice (a = 2.839 Å), and is 6.2 Å thick, with its lowest 50% of atoms held and Al and Co outermost. It's the face that NiAl and RhAl have lowest in rev-vdW-DF2, and its surface energy is 5% above that of CoAl's own lowest, (210), at the middle of the film's range of chemical potentials. In rev-vdW-DF2's tests of this slab with Cl, CO and an adatom, a finer k-mesh than the energies' moved an energy of adsorption by up to 0.02 eV (0.8%), a wider cell (where the site was the same) by 0.006 eV (0.3%), and more held layers by 0.04 eV (1.9%), where the percentages are of those energies' mean size. The clean slab has no moment in rev-vdW-DF2, but r²SCAN+rVV10 has a magnetic state that is 41 meV an atom lower, which isn't used.", "method": "Plane-wave PAW DFT in our DFT code. rev-vdW-DF2 made the structures and vibrations, from starts that learned potentials proposed, and r²SCAN+rVV10, optB88-vdW and RPBE are single points on those structures. optB88-vdW is close kin to rev-vdW-DF2, so their agreement shows little. RPBE has no dispersion, so it binds large fragments too weakly, to the slab and to each other. A star marks what is adsorbed. Energies are electronic, with no zero-point energy unless they say so. PET-MAD ran with D3 dispersion. The slab is Al32Co32, with its lowest 32 atoms held, in a cell of 0.91 nm² by 25 Å, with a dipole correction. Its k-mesh is 2×2 shifted for structures and 3×3 shifted for energies, which are extrapolated from a Gaussian smearing of 0.2 eV. Each energy had a search for lower electronic states. rev-vdW-DF2's also tested for a magnet, and the other methods have spin only where it found one. In a bond or a structure the slab's atoms are marked (s) and the layer's (l), and z is from the slab's highest atom under the layer alone. Atoms count as bonded within 1.22 times the sum of their covalent radii plus 0.1 Å, and hollows of different stacking aren't told apart. Wavenumbers are with the slab held still, so by the reduced mass the stretch of a bond to one of its atoms is too low, by up to about half where that atom is much the lighter. The layer is held still too, so the stretch of a heavy atom's bond to one of its light atoms can be several times too low. The layer's copies are spectators, and whatever the equation names is added to them. Every structure has that same count, which stay whole on the slab but are arranged anew, and its energy is taken against the layer alone, as its own search arranged it, which needn't be the lowest way. What is added can squeeze the spectators into the rest of a small cell, which can cost more than on a wide face at this coverage. Only a metal atom that is added, bare or in a complex, may bond to spectators, and not if one of its ligands is their like. Any other bond to one counts as another species, and so as another step. Whether such a layer would form, or last at a process's temperature, isn't tested here. Each reactant and product is at its lowest found, in a cell of its own with the whole layer. But Al(CH3)2Cl* was sought by landing the free molecule, so a lower form may lie behind a barrier. A path may pass through such a form, and the values still count from the given one.", "the_layer_alone_in_rev-vdW-DF2": {"copies_by_their_bonds": {"C to 1 Al and 1 Co": 2, "C to 1 Co": 2, "C to 1 Al and 2 Co": 2}}, "search": "The learned potential PET-MAD began 18 scans and 40 guesses with the bonds half made, tried tops in 96 further arrangements of the spectators, and refined the lowest. DFT tried 3 of its lowest paths, and a lower one may exist. Moves between sites, of the spectators too, are taken to be faster than the step.", "known_errors": ["Against 15 barriers of small molecules on Ru, Rh, Ir and NiAl, derived from measurements (three are those of functionals that match molecular beams, one of them RPBE), the mean absolute error was 0.41 eV (46% of the mean size) in rev-vdW-DF2, 0.50 (55%) in r²SCAN+rVV10, 0.35 (39%) in optB88-vdW and 0.16 (18%) in RPBE. On average rev-vdW-DF2 put the 7 from the gas 0.56 eV (77%) too low, the 5 splittings on the surface 0.29 eV (31%) too low and the 3 recombinations 0.28 eV (22%) too high. In rev-vdW-DF2, 29 differences between them of over 0.2 eV (0.87 on average) were 58% off, and 86% had the right sign. So rev-vdW-DF2 missed our pass mark (0.2 eV and 25%, with differences under 50% off and 85% right in sign). RPBE met it. Trends between faces are barely tested. No measured case had a halogen, a precursor or a large ligand, or was on Mo or a silicide.", "In all 26 whole reactions that were checked against tabulated enthalpies (of metal halides, carbonyls and RuO₄), all four methods put the way from the gaseous precursor to the film too far uphill, by a mean 1.6 to 1.9 eV a molecule (47% to 57% of the mean size). Their spread doesn't show this error, and how it's shared among the steps is unknown.", "That check is of clean faces. Among spectators only two values were checked, water's binding among O on Ru and CO's barrier to burning among O on Rh (with 0.44 of a layer, against the measured 0.5), and the mean absolute error was 0.18 eV (20% of the mean size) in rev-vdW-DF2, 0.33 (37%) in r²SCAN+rVV10, 0.18 (21%) in optB88-vdW and 0.27 (30%) in RPBE. These are too few for a pass.", "A lower arrangement may exist. A fragment that is no step's reactant has seldom had such a start.", "Of 161 random states and tops on covered faces, a search twice as long from another seed found one lower by over 0.1 eV for 29 (18%), by 1.12 eV at most, and only a higher one for 25. It found one for 1 of the 2 that had none.", "In 14 random cases with no spin in the narrower cells, VASP's r²SCAN+rVV10 gave the saddles' heights over their two ends within 0.008 eV of this program's on average (1.0% of their mean size), and 0.04 eV at worst."], "outcome": "The top is a saddle that was converged on DFT's forces, with a negative curvature along its mode. DFT relaxations from its two sides gave the structures before and after it. Those could stop at 0.05 eV/Å, so either may be a shelf and no true minimum.", "top_above_the_reactants_eV": {"covered": {"rev-vdW-DF2": 0.81, "r²SCAN+rVV10": 0.93, "optB88-vdW": 0.73, "RPBE": 0.85, "range": "0.20 eV, 24% of their mean size (0.20 eV without RPBE)"}, "clean": {"rev-vdW-DF2": 0.0, "r²SCAN+rVV10": 0.0, "optB88-vdW": 0.0, "RPBE": 0.0}}, "top_above_the_free_molecule_eV": {"covered": {"rev-vdW-DF2": 0.25, "r²SCAN+rVV10": 0.08, "optB88-vdW": 0.21, "RPBE": 2.05, "range": "1.97 eV, 304% of their mean size (0.17 eV without RPBE)", "signs": "agree"}, "clean": {"rev-vdW-DF2": -1.55, "r²SCAN+rVV10": -1.72, "optB88-vdW": -1.54, "RPBE": -0.54}}, "top_above_the_products_eV": {"covered": {"rev-vdW-DF2": 0.69, "r²SCAN+rVV10": 0.58, "optB88-vdW": 0.68, "RPBE": 0.77, "range": "0.19 eV, 28% of their mean size (0.11 eV without RPBE)"}, "clean": {"rev-vdW-DF2": 0.2, "r²SCAN+rVV10": 0.26, "optB88-vdW": 0.15, "RPBE": 0.19}}, "reaction_energy_eV": {"covered": {"rev-vdW-DF2": 0.12, "r²SCAN+rVV10": 0.35, "optB88-vdW": 0.05, "RPBE": 0.08, "range": "0.30 eV, 200% of their mean size (0.30 eV without RPBE)", "signs": "agree"}, "clean": {"rev-vdW-DF2": -0.2, "r²SCAN+rVV10": -0.26, "optB88-vdW": -0.14, "RPBE": -0.19}}, "rise_of_the_top_from_the_clean_face_eV": {"rev-vdW-DF2": 1.79, "r²SCAN+rVV10": 1.8, "optB88-vdW": 1.75, "RPBE": 2.58, "range": "0.83 eV, 42% of their mean size (0.05 eV without RPBE)", "signs": "agree"}, "rates": {"about": "By transition-state theory, at kT/h over the highest in free energy of the top and the two sides, with no tunnelling, diffusion or count of equivalent paths. Where two fragments meet, a constant is per site, and is to be multiplied by both coverages. The adsorbate's atoms vibrate harmonically on a rigid slab, with imaginary modes and those under 50 cm⁻¹ raised to that, which understates the entropy of what is loosely bound. They leave out the layer's own vibrations and the entropy of its arrangements.", "°C": [200, 300, 400], "forward": {"rev-vdW-DF2_zero_point_change_to_the_top_eV": -0.01, "rev-vdW-DF2_prefactor_over_the_top_at_300_°C_per_s": "3.0e+12", "log10_rate_constant_per_s": {"rev-vdW-DF2": [3.9, 5.4, 6.5], "r²SCAN+rVV10": [2.6, 4.4, 5.6], "optB88-vdW": [4.7, 6.1, 7.1], "RPBE": [3.5, 5.1, 6.2], "range": [2.1, 1.7, 1.5], "range_without_RPBE": [2.1, 1.7, 1.5]}}, "backward": {"rev-vdW-DF2_zero_point_change_to_the_top_eV": 0.02, "rev-vdW-DF2_prefactor_over_the_top_at_300_°C_per_s": "8.1e+11", "log10_rate_constant_per_s": {"rev-vdW-DF2": [4.4, 5.7, 6.6], "r²SCAN+rVV10": [5.5, 6.6, 7.4], "optB88-vdW": [4.5, 5.7, 6.7], "RPBE": [3.6, 5.0, 6.0], "range": [1.9, 1.6, 1.4], "range_without_RPBE": [1.1, 0.9, 0.8]}}, "from_the_gas": {"about": "Of an ideal gas that is trapped at every collision, and then either leaves or takes this step, on 15 sites a nm². It assumes a free way to where the path begins, which may be a ready hole in the layer, so the real chance may be orders of magnitude lower.", "collisions_per_site_and_s_at_10_Pa": [8400.0, 7600.0, 7000.0], "log10_chance_per_collision_if_the_way_in_is_free": {"rev-vdW-DF2": [-9.5, -8.9, -8.4], "r²SCAN+rVV10": [-7.7, -7.4, -7.2], "optB88-vdW": [-9.2, -8.6, -8.2], "RPBE": [-28.7, -24.7, -21.9], "range": [21.0, 17.3, 14.7], "range_without_RPBE": [1.8, 1.5, 1.2]}}}, "in_rev-vdW-DF2": {"apart": {"Al(CH3)2Cl*": "Al to 2 Al and 1 Co; Cl to 1 Al", "Al(CH3)2*": "Al to 2 Al and 2 Co", "Cl*": "Cl to 1 Al and 1 Co"}, "along_the_path": {"before": {"eV_against_the_top_on_the_structures_mesh": -0.39, "parting_Al1–Cl10_Å": 2.38, "bonded": "Al to 2 Al and 1 Co; Cl to 1 Co"}, "top": {"eV_against_the_top_on_the_structures_mesh": 0.0, "parting_Al1–Cl10_Å": 2.85, "bonded": "Al to 2 Al and 2 Co; Cl to 1 Al and 1 Co"}, "after": {"eV_against_the_top_on_the_structures_mesh": -0.04, "parting_Al1–Cl10_Å": 3.25, "bonded": "Al to 2 Al and 2 Co; Cl to 1 Al and 2 Co"}}, "at_the_top": {"bonds_to_the_slab_Å": {"Al1–Co(s)": [2.49, 2.77], "Al1–Al(s)": [2.9, 3.05], "Cl10–Co(s)": [2.3], "Cl10–Al(s)": [2.61]}, "own_bonds_Å": {"Al1–C2": 2.0, "Al1–C6": 2.0}, "bader_charge_e": -0.17, "bader_charges_e": {"Al1": 1.93, "C2": -0.68, "C6": -0.67, "Cl10": -0.66}, "work_function_eV": {"the_layer_alone": 4.19, "with_it": 4.52}, "wavenumbers_cm-1": "35 81 114 119 133 153 162 187 222 227 241 247 545 562 577 616 630 704 1151 1162 1389 1397 1402 1413 2908 2922 2974 2985 3015 3031", "to_the_nearest_spectators_Å": ["H4–H(l) 2.06", "H4–H(l) 2.10", "Cl10–H(l) 2.54"], "structure_Å": "Al1 0.00 0.00 2.14; C2 1.57 -0.40 3.31; H3 1.45 -1.37 3.81; H4 2.57 -0.36 2.87; H5 1.53 0.37 4.10; C6 -1.44 0.24 3.51; H7 -2.49 0.33 3.20; H8 -1.36 -0.64 4.17; H9 -1.20 1.12 4.13; Cl10 1.21 2.57 1.92; Al(s) -1.60 1.42 -0.03; Al(s) 1.72 -0.95 0.00; Co(s) 0.93 1.42 -0.05; Co(s) -0.73 -0.81 -0.10; Al(s) 0.00 3.74 -0.08; H(l) 4.53 -0.13 2.28; H(l) 2.90 -2.39 2.39; H(l) -1.12 3.52 2.27"}}, "notes": ["The clean face's top is no saddle.", "In RPBE the reactant lies above the free molecule at this structure, so barriers and rates from that state mean little there."], "doubts": ["The barrier to getting through the layer from the gas has no estimate here, and may be what limits this step.", "Some of these results are doubtful; see the notes after them."], "notes_on_the_results": {"doubts": ["In rev-vdW-DF2 1 of 6 starts of Al(CH3)2Cl* didn't stay as they were. The lowest of those bonded to a spectator, or changed or pushed off one, 0.17 eV below the given state, which may be short-lived.", "In rev-vdW-DF2 1 of 5 starts of Al(CH3)2Cl* on the clean face didn't stay as they were. The lowest of those became Al(CH3)Cl* + CH3*, 0.42 eV below the given state, which may be short-lived.", "On PET-MAD 31 of 112 starts of Al(CH3)2Cl* on the clean face broke up, so it may split as it lands. Its state is only the lowest that stayed whole.", "In rev-vdW-DF2 1 of 5 starts of Al(CH3)2* didn't stay as they were. The lowest of those bonded to a spectator, or changed or pushed off one, 0.13 eV above the given state.", "In rev-vdW-DF2 3 of 5 starts of Al(CH3)2* on the clean face didn't stay as they were. The lowest of those became Al(CH3)* + CH3*, 0.47 eV below the given state, which may be short-lived.", "On a rigid slab the saddle has no imaginary mode, so its lowest one is left out of the rates."]}, "run_times": ["a search for a fragment's layers with the learned potential PET-MAD (116 atoms): 4,839 s on 16 vCPUs (AMD EPYC).", "anneals by molecular dynamics, and relaxations with a learned potential, and not DFT (88 atoms): 26 s on one shared H100.", "relaxations with a learned potential, and not DFT (88 atoms): 2 s on one shared H100.", "rev-vdW-DF2 relaxation of a slab in our DFT code, 5 runs (88 atoms): 83 to 214 s each on 16 vCPUs (AMD EPYC, Intel Xeon).", "rev-vdW-DF2 single point on a slab in our DFT code, with a search for lower electronic states, 4 runs (88 to 98 atoms): 49 to 3,223 s each on 16 vCPUs (AMD EPYC, Intel Xeon).", "a search for a fragment's poses with the learned potential PET-MAD (74 atoms): 1,308 s on 16 vCPUs (AMD EPYC).", "a search for a step's saddles with the learned potential PET-MAD, 2 runs (74 to 98 atoms): 1,662 to 1,664 s each on 16 vCPUs (AMD EPYC).", "a search for a fragment's poses among spectators with the learned potential PET-MAD (98 atoms): 659 s on 16 vCPUs (AMD EPYC).", "rev-vdW-DF2 search for a saddle and its ends in our DFT code, with the learned potential PET-MAD choosing the steps (98 atoms): 465 s on 16 vCPUs (AMD EPYC).", "r²SCAN+rVV10 single point on a slab in our DFT code, with a search for lower electronic states, 2 runs (88 to 98 atoms): 270 to 295 s each on 16 vCPUs (Intel Xeon).", "optB88-vdW single point on a slab in our DFT code, with a search for lower electronic states, 2 runs (88 to 98 atoms): 40 to 90 s each on 16 vCPUs (AMD EPYC, Intel Xeon).", "RPBE single point on a slab in our DFT code, with a search for lower electronic states, 2 runs (88 to 98 atoms): 24 to 36 s each on 16 vCPUs (AMD EPYC, Intel Xeon).", "rev-vdW-DF2 force constants of an adsorbate by finite differences in our DFT code, 2 runs (98 atoms): 754 to 1,237 s each on 16 vCPUs (Intel Xeon)."]}